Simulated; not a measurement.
{"formula": "Rb2TiBr6", "space_group": "Fm-3m", "property": "Seebeck coefficient against doping and temperature", "of": {"carriers": "holes"}, "method": {"name": "Boltzmann equation at a constant relaxation time, on r²SCAN's bands with spin–orbit coupling and without rVV10", "program": "The DFT code and BoltzTraP2 26.3.1", "known_error": "In our only tests with gaps over 1 eV in r²SCAN, on three oxides and TiCoSb, whose gaps reach 2.2 eV, it fell short of all 14 measured coefficients, typically by a third."}, "notes": ["BoltzTraP2 interpolated the bands from 37 k-points that symmetry leaves distinct, and misses further points near the edges by about 1 meV.", "Each mass is that of one parabolic band with as many holes and the same conductivity or Seebeck coefficient.", "While one sign of carrier conducts, the coefficient depends on how the relaxation time changes with energy, and not on its length. The second set of values has scattering in proportion to the density of states, which in doped crystals missed measurements by more, nearly always falling short, and sometimes had the wrong sign.", "Doping only moves the Fermi level in the static crystal's bands, which is crude at 10²¹ per cm³. Phonon drag and polarons are left out, and whether the crystal can be so doped or so heated isn't calculated.", "The remaining notes are on the crystal's structure and ground state.", "The gap of a halide in r²SCAN+rVV10 is typically 25 to 35% too narrow, by our tests."], "caution": "Some of these results are doubtful; see the notes after them.", "values": {"net_doping_per_cm3": [1e+18, 1e+19, 1e+20, 1e+21], "seebeck_coefficient_microvolt_per_K": {"300 K": [627, 430, 245, 104], "600 K": [738, 540, 344, 161], "900 K": [784, 587, 389, 197]}, "seebeck_coefficient_with_scattering_by_density_of_states_microvolt_per_K": {"300 K": [534, 338, 158, 64], "600 K": [656, 458, 266, 108], "900 K": [719, 521, 325, 143]}, "conductivity_over_relaxation_time_1e18_per_ohm_m_s": {"300 K": [0.02, 0.2, 1.9, 18], "600 K": [0.017, 0.17, 1.7, 16], "900 K": [0.015, 0.15, 1.5, 14]}, "undoped_seebeck_coefficient_microvolt_per_K": {"900 K": 566}, "undoped_seebeck_coefficient_with_scattering_by_density_of_states_microvolt_per_K": {"900 K": 797}, "undoped_conductivity_over_relaxation_time_1e18_per_ohm_m_s": {"900 K": 0.00091}, "undoped_carriers_of_each_sign_per_cm3": {"900 K": 4.7e+16}, "fermi_level_below_the_valence_band_top_eV": {"300 K": [-0.12, -0.06, 0.01, 0.11], "600 K": [-0.3, -0.18, -0.06, 0.09], "900 K": [-0.52, -0.34, -0.16, 0.04]}, "conductivity_mass_in_electron_masses": {"300 K": [1.4, 1.4, 1.5, 1.6], "600 K": [1.6, 1.6, 1.6, 1.8], "900 K": [1.9, 1.9, 1.9, 2.0]}, "seebeck_mass_in_electron_masses": {"300 K": [2.8, 2.8, 3.0, 3.8], "600 K": [3.3, 3.3, 3.3, 3.4], "900 K": [3.2, 3.2, 3.2, 3.1]}, "highest_power_factor_over_relaxation_time_1e10_W_per_m_K2_s": {"300 K": 19, "600 K": 42, "900 K": 54}, "doping_at_that_power_factor_per_cm3": {"300 K": 8e+20, "600 K": 1e+21, "900 K": 1e+21}, "seebeck_coefficient_at_that_power_factor_microvolt_per_K": {"300 K": 117, "600 K": 161, "900 K": 197}, "gap_of_these_bands_eV": 1.62}, "structure": {"cell": {"a": 10.394}, "sites": [["Rb", "8c", 0.25, 0.25, 0.25], ["Ti", "4a", 0, 0, 0], ["Br", "24e", 0.2416, 0, 0]], "relaxed_in": "r²SCAN+rVV10", "starting_structure": "a calculated one from the Materials Cloud three-dimensional crystals database, as copied in the data set Massive Atomic Diversity"}, "ground_state": {"method": "r²SCAN+rVV10", "program": "dft", "energy_above_hull_meV_per_atom": 0, "magnetic_order": "none"}, "notes_on_the_results": {"notes": ["The bands have a gap of 1.62 eV, against a gap of 1.70 eV without spin–orbit coupling.", "Within 0.3 eV of their top, the valence bands have maxima at Γ (one valley, shared by 2 bands), at Γ (one valley, shared by 2 bands, 0.20 eV lower) and at Γ (one valley, 0.28 eV lower).", "The undoped values hang on the gap, and the coefficient above all on the assumption that electrons and holes have the same relaxation time. At 900 K they hold only for a perfect crystal, since a real one's defects can outnumber so few carriers. At 900 K the coefficient can be tens of μV/K off, since the sums count no state over 18 kT from the Fermi level. At 300 and 600 K the gap is too wide for the sums to give them.", "The highest power factor is sought among the dopings of 10¹⁷ to 10²¹ per cm³ that give the coefficient the carriers' own sign, and leave the Fermi level within 0.5 eV of the gap. At 600 and 900 K it is still rising at one of those limits."]}, "run_times": {"this_property": ["r²SCAN single point, 2 runs (9 atoms): 5 s (3×3×3 k-mesh) and 6 s (5×5×5 k-mesh) on 4 vCPUs (AMD EPYC).", "r²SCAN single point with band energies, 2 runs (9 atoms, 3×3×3 k-mesh): 6 s (bands at 6 k-points) and 7 s (bands at 21 k-points) on 4 vCPUs (AMD EPYC).", "r²SCAN+SOC single point with band energies, 2 runs (9 atoms, 3×3×3 k-mesh): 8 s (bands at 2 k-points) and 13 s (bands at 10 k-points) on 4 vCPUs (AMD EPYC).", "r²SCAN+SOC single point with band energies (9 atoms, 3×3×3 k-mesh, bands at 49 k-points): 13 s on 16 vCPUs (AMD EPYC).", "BoltzTraP2, band interpolation and Boltzmann transport (9 atoms, 12 bands, 37 irreducible k-points): 4 s on 4 vCPUs (Intel Xeon).", "BoltzTraP2, band interpolation and search for valleys (9 atoms, 12 bands, 37 irreducible k-points): 2 s on 4 vCPUs (Intel Xeon).", "Together these used 6.9 vCPU-minutes."]}}